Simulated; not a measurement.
{"formula": "Ba2SrSnSe4", "space_group": "P2/m", "property": "spin–orbit splittings at the band edges", "method": {"name": "r²SCAN with spin–orbit coupling", "program": "dft", "known_error": "In our tests on 11 semiconductors with no atom heavier than tellurium, r²SCAN's split-off energies were typically 5% under the measured ones (in Carrier and Wei, arXiv:cond-mat/0403409), while its gaps are usually too narrow, and its spin splittings have had only one test against measurement (Sakano et al., arXiv:1205.3005)."}, "notes": ["The bands, and so the gap, were made self-consistent with spin–orbit coupling, with no atom moved.", "The crystal has an inversion, which with time reversal keeps every level twofold, so no band's spins are split.", "Coordinates of k are in the reciprocal axes of the conventional cell.", "The remaining notes are on the crystal's structure and ground state.", "The gap in r²SCAN+rVV10 is typically 20 to 30% too narrow, by our tests."], "structure": {"cell": {"a": 7.795, "b": 4.507, "c": 7.82, "beta": 109.43}, "sites": [["Ba", "1a", 0, 0, 0], ["Ba", "1f", 0, 0.5, 0.5], ["Sr", "1e", 0.5, 0.5, 0], ["Sn", "1g", 0.5, 0, 0.5], ["Se", "2m", 0.266, 0, 0.7531], ["Se", "2n", 0.2672, 0.5, 0.2577]], "relaxed_in": "r²SCAN+rVV10", "starting_structure": "a calculated one from the Alexandria database"}, "values": {"r²SCAN_gap_without_the_coupling_eV": 1.99, "r²SCAN_gap_with_the_coupling_eV": 1.98, "valence_top_at": "zone-boundary point k = (0, 0, 0.5)", "conduction_bottom_at": "zone-boundary point k = (0.5, 0.5, −0.5)", "valence_spin_splitting_meV": 0, "valence_spin_splitting_coefficient_α_eV_Å": 0, "conduction_spin_splitting_meV": 0, "conduction_spin_splitting_coefficient_α_eV_Å": 0}, "ground_state": {"method": "r²SCAN+rVV10", "program": "dft", "energy_above_hull_meV_per_atom": 61, "magnetic_order": "none"}, "notes_on_the_results": {"notes": ["Without the coupling, neither edge is a threefold level that lies clear of the other bands, so no split-off energy is given."]}, "run_times": {"this_property": ["r²SCAN single point, 2 runs (8 atoms): 9 s (32 k-points) and 15 s (128 k-points) on 4 vCPUs (AMD EPYC).", "r²SCAN single point with band energies, 2 runs (8 atoms, 32 k-points): 16 s (bands at 43 k-points) and 18 s (bands at 94 k-points) on 4 vCPUs (AMD EPYC).", "r²SCAN+SOC single point with band energies (8 atoms, 32 k-points, with a search for the band edges over many further k-points): 13 s on 16 vCPUs (AMD EPYC).", "Together these used 7.3 vCPU-minutes."]}}